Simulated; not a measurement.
{"formula": "TlCeAlS4", "space_group": "P2_1/m", "property": "spin–orbit splittings at the band edges", "method": {"name": "r²SCAN with spin–orbit coupling", "program": "dft", "known_error": "In our tests on 11 semiconductors with no atom heavier than tellurium, r²SCAN's split-off energies were typically 5% under the measured ones (in Carrier and Wei, arXiv:cond-mat/0403409), while its gaps are usually too narrow, and its spin splittings have had only one test against measurement (Sakano et al., arXiv:1205.3005)."}, "notes": ["The bands, and so the gap, were made self-consistent with spin–orbit coupling, with no atom moved.", "The crystal has an inversion, which with time reversal keeps every level twofold, so no band's spins are split.", "The remaining notes are on the crystal's structure and ground state.", "r²SCAN leaves the 4f electron of trivalent Ce at the Fermi level, which can make an insulator a metal. A partly filled 4f shell has several states in r²SCAN, and a calculation can end in one that is up to 0.1 eV per atom above the lowest.", "Without spin–orbit coupling, a narrow gap in r²SCAN+rVV10 of a compound of Sb, Te, Hg or Tl can be too wide as well as too narrow."], "caution": "The crystal's structure or ground state is in some doubt; see the notes after the results.", "values": {"r²SCAN_gap_without_the_coupling_eV": 0.58, "r²SCAN_gap_with_the_coupling_eV": 0.49, "valence_top_at": "Γ", "conduction_bottom_at": "Γ", "valence_spin_splitting_meV": 0, "valence_spin_splitting_coefficient_α_eV_Å": 0, "conduction_spin_splitting_meV": 0, "conduction_spin_splitting_coefficient_α_eV_Å": 0}, "structure": {"cell": {"a": 6.506, "b": 6.466, "c": 8.646, "beta": 108.77}, "sites": [["Tl", "2e", 0.2364, 0.25, 0.4387], ["Ce", "2e", 0.2658, 0.25, 0.9438], ["Al", "2e", 0.7212, 0.25, 0.8195], ["S", "2e", 0.9245, 0.25, 0.6581], ["S", "2e", 0.9396, 0.25, 0.0797], ["S", "4f", 0.4851, 0.5096, 0.7889]], "relaxed_in": "r²SCAN+rVV10", "starting_structure": "a calculated one from the Alexandria database"}, "ground_state": {"method": "r²SCAN+rVV10", "program": "dft", "energy_above_hull_meV_per_atom": 82, "magnetic_order": "none"}, "notes_on_the_results": {"notes": ["Without the coupling, neither edge is a threefold level that lies clear of the other bands, so no split-off energy is given.", "The remaining notes are on the crystal's structure and ground state.", "Its Ce comes out tetravalent, with no moment, which is doubtful in a compound without N, O, F or Cl: in our tests Ce was trivalent in all 30 such compounds that had a gap and a measured structure, though most of their formulas ask for that. So the real crystal, if it exists, may have moments on Ce, and then a narrower gap or none, whatever the method's usual error."]}, "run_times": {"this_property": ["r²SCAN single point (14 atoms, 30 k-points): 15 s on 4 vCPUs (Intel Xeon).", "r²SCAN single point (14 atoms, 120 k-points): 4 s on 16 vCPUs (AMD EPYC).", "r²SCAN single point with band energies, 2 runs (14 atoms, 72 k-points): 15 s (bands at 25 k-points) and 21 s (bands at 128 k-points) on 16 vCPUs (Intel Xeon).", "r²SCAN+SOC single point with band energies (14 atoms, 48 k-points, with a search for the band edges over many further k-points): 9 s on 16 vCPUs (AMD EPYC).", "Together these used 14 vCPU-minutes."]}}